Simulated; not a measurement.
{"material": "amorphous In₅₁Ga₃₄Zn₁₅ oxide", "family": "amorphous oxide semiconductors", "design": {"base": "In", "second": "Zn", "second_percent": 15, "third": "Ga", "third_percent": 34, "fourth": null, "fourth_percent": 0}, "nominal_atomic_percent": {"Ga": 14.02, "In": 21.03, "O": 58.76, "Zn": 6.19}, "method": "One cell of this glass, which learned potentials quenched from the melt and DFT then relaxed. One cell's values scatter about the glass's. Springs kept the hot anions from pairing. So fast a quench leaves more disorder than a real glass has, and the composition may really crystallise or unmix. VASP then calculated the cells in r²SCAN+rVV10 at one k-point, without spin. A cell counts as relaxed if no force is over 0.15 eV/Å. A learned potential proposes how the ions follow a strain or a field, and directions in which it slides are pinned. That can leave one cell's modulus a fifth too high. The moduli are Voigt's averages, an upper bound. Neighbours are counted within 1.32 times the cation's usual distance to its three nearest anions, and their means are over the cations. The mean bond length averages each kind of bond's median. The formation energy is from the elements' crystals and molecules, whose runs had their own cutoff and k-meshes, with no correction. The electrons' responses are plain r²SCAN's. ε∞ is from our DFT code, by perturbation theory on a 3×3×3 mesh, with the cells as VASP had relaxed them. The ions' part of κ is VASP's, with Born charges from a finite field at one k-point. The spectrum is VASP's, of independent electrons on a 3×3×3 mesh, with the empty bands raised by HSE06's shift. Tauc's line is fitted where α is 30,000 to 200,000 per cm, and no gap is given where it ends well below the cells' lowest transitions. The index is at 633 nm, from our DFT code's ε∞, with that spectrum's dispersion.", "check_against_measurements": {"summary": "Against measurements on dense films and bulk glasses of oxides and oxynitrides, this method's mean error, and its root-mean-square error in a change, were: density 1% low and 5% (45 cases); Young's modulus 18% low and 21% (29 cases); index 1% high and 3% (34 cases); dielectric constant κ 3% low and 37% (76 cases); Tauc gap 13% low and 23% (31 cases, and 1 with no value). Over amorphous materials of all sorts, they were 1% high and 2% for 50 bond lengths, and 1% high and 13% for 53 coordination numbers. No formation energy or thermal conductivity was compared. Those cases had ε∞ from VASP's finite field at one k-point, so the index and κ with our DFT code's ε∞ haven't been compared with measurements.", "properties": {"density": {"bar": "met", "least_change_taken_as_resolved": "12%"}, "Young's modulus": {"bar": "missed, with an error in a change of 21% (23% among films), against a bar of 11% and 64% for predicting no change", "least_change_taken_as_resolved": "26%"}, "refractive index": {"bar": "missed, with an error in a change of 4.1% among films, against a bar of 3.5% and 19% for predicting no change", "least_change_taken_as_resolved": "7%"}, "dielectric constant κ": {"bar": "missed, with an error in a change of 37% (45% among films), against a bar of 15% and 90% for predicting no change", "least_change_taken_as_resolved": "57%"}, "mean bond length": {"bar": "missed, with an error in a change of 2.7% among films, against a bar of 2% and 22% for predicting no change", "least_change_taken_as_resolved": "4%"}, "mean coordination number": {"bar": "missed, with an error in a change of 13% (15% among films), against a bar of 10% and 69% for predicting no change", "least_change_taken_as_resolved": "17%"}}}, "atoms_in_the_cell": {"Ga": 14, "In": 22, "O": 60, "Zn": 6}, "density_g_per_cm3": 6.183, "youngs_modulus_gpa": 111.0, "mean_coordination": 5.071, "mean_bond_length_angstrom": 2.057, "formation_energy_ev_per_atom": -1.827, "static_dielectric_constant": 13.791, "refractive_index": 2.092, "bulk_modulus_gpa": 97.001, "shear_modulus_gpa": 42.39, "electronic_dielectric_constant": 4.15, "hse06_gap_between_levels_at_gamma_ev": 2.368, "failures": [], "structure_from_the_learned_potential": {"cubic_cell_side_angstrom": 10.953, "positions_angstrom": {"Ga": [[5.336, 3.953, 3.76], [8.105, 3.58, 4.793], [10.884, 3.326, 6.069], [8.432, 0.665, 4.206], [10.389, 2.524, 2.324], [5.491, 0.929, 2.247], [1.352, 5.91, 6.165], [5.273, 3.592, 1.031], [8.975, 4.61, 7.929], [2.117, 0.435, 2.716], [7.922, 7.013, 9.253], [0.327, 7.093, 8.981], [5.872, 10.782, 10.34], [6.882, 8.191, 0.814]], "In": [[3.543, 3.17, 6.549], [8.139, 2.278, 10.279], [3.964, 8.357, 5.559], [8.426, 1.424, 7.114], [3.071, 1.726, 10.651], [7.148, 8.873, 3.807], [6.774, 9.216, 6.875], [9.608, 8.152, 5.963], [4.431, 7.685, 9.307], [9.097, 9.93, 9.12], [10.323, 5.467, 3.323], [9.956, 8.084, 0.996], [2.544, 4.566, 9.3], [4.394, 6.779, 2.862], [0.831, 0.271, 5.659], [5.7, 4.214, 8.839], [10.574, 4.663, 0.076], [2.359, 3.897, 2.795], [1.392, 8.185, 3.523], [6.208, 6.031, 6.169], [1.833, 9.489, 10.378], [0.647, 1.883, 8.641]], "O": [[10.848, 9.703, 6.775], [1.304, 3.091, 10.2], [8.436, 8.999, 2.065], [5.219, 7.8, 7.316], [2.835, 10.113, 6.309], [4.773, 10.014, 9.115], [1.494, 2.091, 6.607], [4.646, 6.527, 4.881], [2.104, 0.363, 9.198], [10.642, 3.65, 7.932], [9.54, 5.856, 9.398], [5.592, 9.667, 5.174], [9.32, 3.635, 3.437], [7.569, 7.575, 5.488], [7.338, 5.664, 8.042], [8.482, 10.016, 5.131], [2.334, 6.118, 2.599], [8.481, 8.285, 7.917], [1.158, 5.963, 10.265], [10.458, 7.386, 4.135], [0.966, 8.439, 1.421], [6.919, 0.066, 3.041], [2.354, 4.837, 7.233], [3.468, 8.652, 3.265], [7.403, 10.819, 7.998], [9.16, 4.387, 6.062], [9.767, 0.946, 8.856], [9.689, 6.108, 1.398], [6.264, 7.572, 2.436], [8.401, 8.429, 10.556], [2.169, 8.027, 8.722], [5.76, 9.695, 0.88], [3.385, 8.157, 0.189], [7.878, 3.051, 8.365], [4.512, 1.34, 6.612], [3.85, 2.863, 8.956], [5.291, 4.277, 6.855], [2.518, 10.895, 0.958], [9.47, 0.927, 2.691], [1.218, 2.002, 2.945], [6.009, 2.667, 2.543], [6.763, 4.739, 4.527], [0.465, 4.189, 1.981], [3.685, 3.503, 4.39], [1.994, 7.524, 5.528], [6.525, 3.642, 10.665], [7.715, 0.276, 10.674], [5.031, 4.978, 2.223], [3.444, 3.257, 1.062], [5.114, 1.228, 0.386], [6.321, 7.223, 10.241], [0.733, 4.633, 4.939], [9.659, 2.836, 0.538], [7.483, 1.897, 5.241], [3.955, 0.532, 3.216], [10.834, 8.752, 9.848], [10.945, 6.763, 7.182], [4.257, 5.607, 9.628], [1.169, 10.293, 3.845], [10.057, 1.605, 5.669]], "Zn": [[2.085, 6.821, 0.825], [8.278, 10.854, 1.546], [4.501, 0.353, 5.053], [3.693, 0.142, 7.871], [3.966, 9.458, 1.572], [1.562, 8.811, 7.101]]}}, "structure_relaxed_by_dft": {"cubic_cell_side_angstrom": 10.924, "positions_angstrom": {"Ga": [[5.32, 3.935, 3.756], [8.072, 3.577, 4.768], [10.852, 3.312, 6.04], [8.453, 0.674, 4.217], [10.384, 2.511, 2.315], [5.509, 0.905, 2.214], [1.346, 5.892, 6.144], [5.258, 3.575, 1.021], [8.955, 4.61, 7.902], [2.119, 0.437, 2.711], [7.894, 7.002, 9.231], [0.312, 7.064, 8.96], [5.884, 10.758, 10.275], [6.864, 8.182, 0.82]], "In": [[3.531, 3.156, 6.535], [8.114, 2.279, 10.255], [3.945, 8.345, 5.535], [8.365, 1.413, 7.098], [3.062, 1.715, 10.615], [7.129, 8.86, 3.805], [6.743, 9.199, 6.873], [9.579, 8.139, 5.948], [4.404, 7.653, 9.28], [9.087, 9.914, 9.098], [10.275, 5.453, 3.308], [9.928, 8.051, 1.0], [2.539, 4.544, 9.292], [4.376, 6.769, 2.847], [0.83, 0.267, 5.633], [5.704, 4.198, 8.809], [10.547, 4.635, 0.07], [2.354, 3.901, 2.802], [1.385, 8.153, 3.507], [6.183, 6.023, 6.146], [1.837, 9.458, 10.348], [0.643, 1.87, 8.609]], "O": [[10.817, 9.686, 6.77], [1.292, 3.069, 10.175], [8.423, 8.966, 2.081], [5.195, 7.774, 7.293], [2.816, 10.096, 6.274], [4.745, 9.961, 9.092], [1.485, 2.084, 6.576], [4.61, 6.504, 4.866], [2.094, 0.35, 9.162], [10.614, 3.644, 7.913], [9.517, 5.85, 9.379], [5.578, 9.647, 5.162], [9.288, 3.614, 3.41], [7.55, 7.553, 5.469], [7.315, 5.657, 8.015], [8.464, 9.998, 5.167], [2.306, 6.12, 2.618], [8.458, 8.279, 7.895], [1.156, 5.939, 10.248], [10.425, 7.361, 4.124], [0.965, 8.42, 1.409], [6.935, 0.067, 3.049], [2.351, 4.828, 7.227], [3.462, 8.64, 3.268], [7.328, 10.804, 8.032], [9.138, 4.385, 6.033], [9.729, 0.951, 8.81], [9.633, 6.075, 1.381], [6.239, 7.555, 2.437], [8.382, 8.42, 10.531], [2.17, 7.983, 8.705], [5.756, 9.711, 0.892], [3.387, 8.129, 0.202], [7.84, 3.049, 8.34], [4.511, 1.335, 6.597], [3.849, 2.845, 8.926], [5.284, 4.258, 6.825], [2.505, 10.873, 0.943], [9.495, 0.898, 2.692], [1.226, 2.004, 2.98], [6.007, 2.652, 2.535], [6.748, 4.758, 4.494], [0.47, 4.188, 1.968], [3.667, 3.469, 4.389], [1.978, 7.516, 5.517], [6.534, 3.658, 10.645], [7.728, 0.275, 10.658], [4.979, 4.959, 2.218], [3.417, 3.246, 1.055], [5.121, 1.249, 0.349], [6.291, 7.218, 10.216], [0.739, 4.615, 4.903], [9.652, 2.799, 0.528], [7.44, 1.895, 5.23], [3.962, 0.521, 3.184], [10.808, 8.737, 9.818], [10.891, 6.735, 7.156], [4.258, 5.579, 9.617], [1.151, 10.254, 3.821], [10.012, 1.586, 5.64]], "Zn": [[2.083, 6.792, 0.825], [8.291, 10.827, 1.551], [4.497, 0.362, 5.026], [3.685, 0.133, 7.843], [3.962, 9.447, 1.578], [1.555, 8.785, 7.095]]}}, "run_times": ["r²SCAN response to a field in our DFT code, 4 runs (97 to 102 atoms): 28 to 30 s each on one H100."]}